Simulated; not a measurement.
{"material": "amorphous Ga₉₅Zn₅ oxide", "family": "amorphous oxide semiconductors", "design": {"base": "Ga", "second": "Zn", "second_percent": 5, "third": null, "third_percent": 0, "fourth": null, "fourth_percent": 0}, "nominal_atomic_percent": {"Ga": 38.38, "O": 59.6, "Zn": 2.02}, "method": "One cell of this glass, which learned potentials quenched from the melt and DFT then relaxed. One cell's values scatter about the glass's. Springs kept the hot anions from pairing. So fast a quench leaves more disorder than a real glass has, and the composition may really crystallise or unmix. VASP then calculated the cells in r²SCAN+rVV10 at one k-point, without spin. A cell counts as relaxed if no force is over 0.15 eV/Å. A learned potential proposes how the ions follow a strain or a field, and directions in which it slides are pinned. That can leave one cell's modulus a fifth too high. The moduli are Voigt's averages, an upper bound. Neighbours are counted within 1.32 times the cation's usual distance to its three nearest anions, and their means are over the cations. The mean bond length averages each kind of bond's median. The formation energy is from the elements' crystals and molecules, whose runs had their own cutoff and k-meshes, with no correction. The electrons' responses are plain r²SCAN's. The spectrum is of independent electrons on a finer mesh, with the empty bands raised by HSE06's shift. Tauc's line is fitted where α is 30,000 to 200,000 per cm, and no gap is given where it ends well below the cells' lowest transitions. The index is at 633 nm, from ε∞ in a finite field, with that spectrum's dispersion.", "check_against_measurements": {"summary": "Against measurements on dense films and bulk glasses of oxides and oxynitrides, this method's mean error, and its root-mean-square error in a change, were: density 1% low and 5% (45 cases); Young's modulus 18% low and 21% (29 cases); index 1% high and 3% (34 cases); dielectric constant κ 3% low and 37% (76 cases); Tauc gap 13% low and 23% (31 cases, and 1 with no value). Over amorphous materials of all sorts, they were 1% high and 2% for 50 bond lengths, and 1% high and 13% for 53 coordination numbers. No formation energy or thermal conductivity was compared.", "properties": {"density": {"bar": "met", "least_change_taken_as_resolved": "12%"}, "Young's modulus": {"bar": "missed, with an error in a change of 21% (23% among films), against a bar of 11% and 64% for predicting no change", "least_change_taken_as_resolved": "26%"}, "refractive index": {"bar": "missed, with an error in a change of 4.1% among films, against a bar of 3.5% and 19% for predicting no change", "least_change_taken_as_resolved": "7%"}, "dielectric constant κ": {"bar": "missed, with an error in a change of 37% (45% among films), against a bar of 15% and 90% for predicting no change", "least_change_taken_as_resolved": "57%"}, "mean bond length": {"bar": "missed, with an error in a change of 2.7% among films, against a bar of 2% and 22% for predicting no change", "least_change_taken_as_resolved": "4%"}, "mean coordination number": {"bar": "missed, with an error in a change of 13% (15% among films), against a bar of 10% and 69% for predicting no change", "least_change_taken_as_resolved": "17%"}}}, "atoms_in_the_cell": {"Ga": 38, "O": 59, "Zn": 2}, "density_g_per_cm3": 5.322, "youngs_modulus_gpa": 109.64, "mean_coordination": 4.55, "mean_bond_length_angstrom": 1.898, "formation_energy_ev_per_atom": -1.983, "bulk_modulus_gpa": 108.09, "shear_modulus_gpa": 41.189, "failures": [], "structure_from_the_learned_potential": {"cubic_cell_side_angstrom": 10.539, "positions_angstrom": {"Ga": [[8.86, 4.278, 6.757], [2.691, 7.531, 3.166], [1.194, 9.493, 1.561], [7.363, 9.885, 7.251], [4.532, 5.37, 9.144], [9.412, 6.565, 0.123], [1.909, 7.568, 8.865], [6.295, 1.945, 5.702], [4.264, 5.093, 1.6], [1.393, 0.974, 4.055], [9.817, 0.902, 6.766], [3.387, 1.311, 1.387], [6.26, 1.86, 2.648], [6.781, 3.333, 8.541], [9.952, 3.25, 4.408], [9.688, 8.056, 2.959], [8.031, 7.045, 5.551], [10.016, 8.911, 9.127], [3.417, 3.35, 5.479], [3.477, 6.656, 6.43], [6.029, 0.933, 10.311], [9.963, 2.644, 9.441], [7.113, 4.287, 0.781], [0.446, 6.134, 5.16], [4.245, 8.743, 0.437], [7.375, 9.941, 4.231], [4.252, 9.47, 7.978], [4.314, 10.12, 4.041], [5.986, 5.359, 6.322], [2.228, 3.602, 10.501], [1.365, 4.503, 7.694], [1.642, 0.493, 9.203], [9.232, 0.982, 1.928], [3.84, 2.223, 8.022], [1.79, 9.228, 6.014], [7.479, 8.944, 0.932], [7.144, 4.555, 3.681], [2.033, 4.126, 2.915]], "O": [[7.788, 0.886, 3.163], [5.71, 1.867, 8.749], [2.456, 2.684, 4.062], [3.116, 5.706, 2.943], [8.595, 4.423, 4.859], [5.99, 9.712, 8.384], [6.209, 4.654, 9.663], [5.823, 0.132, 4.933], [1.961, 0.483, 2.296], [7.664, 8.573, 2.926], [5.838, 8.092, 1.038], [8.137, 3.766, 2.346], [4.671, 0.879, 2.713], [0.256, 7.172, 9.558], [10.382, 1.863, 3.31], [6.244, 2.513, 0.921], [1.132, 8.866, 7.735], [4.541, 2.119, 6.279], [6.113, 3.009, 4.112], [3.528, 8.37, 9.304], [8.557, 8.165, 10.193], [7.511, 8.798, 5.716], [5.034, 6.301, 7.616], [0.83, 9.734, 10.227], [7.796, 0.949, 6.328], [6.036, 5.298, 2.088], [4.169, 5.066, 5.558], [2.319, 3.15, 6.947], [6.584, 6.178, 4.589], [8.721, 4.886, 10.521], [1.139, 4.268, 1.339], [0.635, 4.663, 4.068], [2.259, 1.732, 10.439], [2.718, 10.399, 4.848], [9.95, 2.687, 6.158], [9.091, 9.875, 7.868], [7.507, 0.159, 0.503], [9.523, 6.586, 1.928], [3.619, 8.545, 6.533], [2.774, 8.399, 1.427], [4.369, 8.289, 3.664], [6.645, 3.638, 6.703], [8.593, 3.239, 8.366], [9.615, 2.19, 0.613], [0.384, 0.022, 5.51], [9.628, 7.303, 4.726], [3.505, 3.353, 1.55], [0.198, 1.311, 8.4], [2.426, 6.054, 7.908], [10.516, 5.303, 6.764], [0.759, 3.944, 9.315], [3.607, 3.717, 9.146], [1.988, 7.186, 5.233], [4.43, 0.097, 0.226], [7.79, 5.926, 6.964], [1.013, 8.347, 3.115], [3.74, 5.965, 0.11], [9.836, 9.76, 1.957], [3.148, 0.476, 8.109]], "Zn": [[9.824, 4.121, 1.481], [5.945, 7.329, 2.924]]}}, "structure_relaxed_by_dft": {"cubic_cell_side_angstrom": 10.513, "positions_angstrom": {"Ga": [[8.84, 4.259, 6.74], [2.683, 7.51, 3.163], [1.181, 9.456, 1.559], [7.347, 9.865, 7.27], [4.513, 5.402, 9.105], [9.375, 6.521, 0.106], [1.916, 7.541, 8.87], [6.273, 1.942, 5.678], [4.271, 5.091, 1.593], [1.373, 0.969, 4.039], [9.793, 0.902, 6.743], [3.383, 1.305, 1.381], [6.244, 1.86, 2.625], [6.748, 3.334, 8.518], [9.917, 3.253, 4.373], [9.641, 8.023, 2.955], [8.015, 7.021, 5.564], [10.003, 8.871, 9.098], [3.404, 3.335, 5.45], [3.481, 6.664, 6.405], [6.017, 0.889, 10.244], [9.941, 2.651, 9.412], [7.096, 4.255, 0.766], [0.445, 6.127, 5.148], [4.249, 8.692, 0.45], [7.381, 9.939, 4.282], [4.249, 9.461, 7.967], [4.302, 10.096, 4.047], [5.971, 5.347, 6.303], [2.227, 3.61, 10.473], [1.374, 4.501, 7.671], [1.634, 0.491, 9.179], [9.176, 0.972, 1.904], [3.814, 2.223, 7.998], [1.775, 9.202, 5.993], [7.496, 8.921, 0.958], [7.118, 4.55, 3.661], [2.043, 4.118, 2.904]], "O": [[7.76, 0.887, 3.17], [5.678, 1.867, 8.707], [2.441, 2.66, 4.038], [3.131, 5.692, 2.948], [8.575, 4.445, 4.832], [5.984, 9.731, 8.437], [6.188, 4.673, 9.632], [5.801, 0.132, 4.951], [1.947, 0.478, 2.28], [7.648, 8.564, 2.959], [5.851, 8.057, 1.051], [8.117, 3.715, 2.339], [4.66, 0.875, 2.712], [0.261, 7.121, 9.539], [10.341, 1.852, 3.285], [6.216, 2.498, 0.886], [1.125, 8.829, 7.721], [4.522, 2.106, 6.256], [6.075, 3.014, 4.091], [3.539, 8.341, 9.281], [8.53, 8.134, 10.152], [7.475, 8.763, 5.753], [5.043, 6.331, 7.582], [0.84, 9.69, 10.2], [7.791, 0.925, 6.276], [6.046, 5.286, 2.084], [4.154, 5.053, 5.55], [2.3, 3.13, 6.919], [6.563, 6.179, 4.588], [8.709, 4.83, 10.474], [1.138, 4.287, 1.334], [0.645, 4.659, 4.055], [2.269, 1.738, 10.401], [2.7, 10.38, 4.835], [9.92, 2.687, 6.126], [9.073, 9.871, 7.872], [7.514, 0.169, 0.515], [9.441, 6.545, 1.924], [3.631, 8.551, 6.506], [2.761, 8.363, 1.425], [4.359, 8.267, 3.662], [6.633, 3.624, 6.67], [8.558, 3.198, 8.333], [9.611, 2.178, 0.606], [0.353, 0.001, 5.48], [9.601, 7.296, 4.727], [3.507, 3.349, 1.547], [0.213, 1.324, 8.362], [2.45, 6.039, 7.895], [10.492, 5.306, 6.754], [0.755, 3.957, 9.293], [3.595, 3.739, 9.107], [1.987, 7.185, 5.224], [4.418, 0.075, 0.231], [7.775, 5.898, 6.977], [0.992, 8.309, 3.111], [3.732, 5.988, 0.116], [9.787, 9.716, 1.93], [3.135, 0.47, 8.082]], "Zn": [[9.805, 4.094, 1.49], [5.941, 7.319, 2.942]]}}, "run_times": ["melt and quench on the learned potential PET-MAD-S 1.6 (with VASP's single points, to correct its pressure), 6 runs (99 atoms): 1,808 to 3,902 s each on 16 vCPUs (AMD EPYC, Intel Xeon).", "r²SCAN+rVV10 relaxation in VASP, 6 runs (99 atoms): 481 to 2,089 s each on 16 vCPUs (AMD EPYC, Intel Xeon).", "r²SCAN response to a field in VASP, 4 runs (99 atoms): 1,205 to 2,796 s each on 16 vCPUs (AMD EPYC, Intel Xeon).", "r²SCAN+rVV10 force constants in VASP, 4 runs (99 atoms): 1,207 to 1,872 s each on 16 vCPUs (AMD EPYC).", "r²SCAN+rVV10 elastic constants in VASP, 6 runs (99 atoms): 1,527 to 2,841 s each on 16 vCPUs (AMD EPYC, Intel Xeon).", "HSE06 levels in VASP, 4 runs (99 atoms): 329 to 570 s each on 16 vCPUs (AMD EPYC).", "r²SCAN optical spectrum in VASP, 4 runs (99 atoms): 1,132 to 3,343 s each on 16 vCPUs (AMD EPYC, Intel Xeon)."]}